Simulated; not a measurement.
{"formula": "BiScS3", "space_group": "P2_1/m", "property": "point defect", "of": {"defect": "Sc on Bi's site"}, "method": {"name": "HSE06 supercell at one k-point, with the atoms held where r²SCAN+rVV10 left them after a search in PBEsol, and corrected for its size", "program": "VASP 6.6.1, with our DFT code for the band gap and the permittivities, and pydefect 0.10.1 for the correction"}, "notes": ["Charges from +4 to −2 were calculated, in a supercell of 50 atoms whose images lie 10.0 Å apart. There, at one mean-value k-point, away from Γ, VASP relaxed 21 defect structures with PBEsol, and then, with r²SCAN+rVV10, the best at each charge that the defect held. A relaxation stops, often at its first step in the second functional, once it is predicted to gain under 4 meV more in the first or 8 meV in the second, and that gain is counted. One that runs out of steps may have up to 50 meV left. The size correction (after Kumagai and Oba) uses a static permittivity of 13 to 47 by axis.", "Where Sc has a partly filled d or f shell, its levels are less sure, since its structures and spins come from semilocal functionals, and a hybrid too can misplace such a shell.", "An electron that might trap itself beside it wasn't sought. This Sc has no valence electron left to give once the defect's charge is 0, so at +2 the further holes are on the host's atoms. Only the nearest neighbours are listed, so longer bonds may be left out.", "The remaining notes are on the crystal's structure and ground state.", "Without spin–orbit coupling, the gap in r²SCAN+rVV10 of a compound of Pb, Bi or Po can be far wider than the real one, as it is in PbTe and Bi₂Te₃.", "With spin–orbit coupling a gap in r²SCAN+rVV10 is usually too narrow, so it needn't be nearer the real one than the gap without."], "caution": "Some of these results are doubtful; see the notes after them.", "structure": {"cell": {"a": 6.365, "b": 3.831, "c": 10.6, "beta": 103.85}, "sites": [["Bi", "2e", 0.1316, 0.25, 0.1599], ["Sc", "2e", 0.2622, 0.25, 0.5174], ["S", "2e", 0.5184, 0.25, 0.3557], ["S", "2e", 0.7262, 0.25, 0.9698], ["S", "2e", 0.9536, 0.25, 0.6301]], "relaxed_in": "r²SCAN+rVV10", "starting_structure": "a calculated one from the Alexandria database"}, "values": {"host_band_gap_eV": 1.81, "stable_charges": null, "transition_levels": [{"charges": "+2/0", "above_valence_band_eV": null, "below_conduction_band_eV": null}]}, "ground_state": {"method": "r²SCAN+rVV10", "program": "our DFT code", "energy_above_hull_meV_per_atom": 50, "magnetic_order": "none"}, "notes_on_the_results": {"notes": ["VASP then ran HSE06 on two of the defect's structures and on the perfect cell, with the atoms held. Those are the states that were stable in r²SCAN or might become so, with any other spin that lay lowest in PBEsol but that neither of the two could hold, and the hybrid hasn't tested any other charge. The valence-band top is the perfect cell's highest level, moved by r²SCAN's step from its k-point to the true top, and the gap of 1.8 eV is HSE06's by our DFT code. These values leave out spin–orbit coupling, which narrows the ground state's gap by 0.29 eV.", "As the Fermi level rises through the gap, the defect's charge seems to go from +2 to 0. (+2/0) isn't settled: at a charge of +1, its electron might trap itself in so polar a crystal, and no distortion that would trap it was calculated. Whatever that state's energy, the charges +2 and 0 cross 0.03 eV above the valence-band top and 1.78 eV below the conduction-band bottom. The charge of 0 may not be stable at all, since the state at a charge of +1 may lie lower. No negative state was found to be stable in the gap.", "Counting from the valence-band top, the study from r²SCAN+rVV10's energies, in the same gap, has no level in the gap.", "At a charge of 0, it has 6 S at 2.54 to 2.80 Å, where Bi had 6 S at 2.64 to 3.08 Å. At a charge of +2, it has 6 S at 2.57 to 2.73 Å, where Bi had 6 S at 2.64 to 3.08 Å, and lies 0.5 Å off the site, and 2 S atoms have moved 0.9 Å towards the defect's site, and two S have formed a bond of 2.07 Å."], "on_the_method": {"known_error": "This sort of defect wasn't checked systematically, but donors' levels deeper than 0.1 eV were 0.3 eV from measured ones on average, and anion vacancies' 0.5 eV."}}, "run_times": {"this_property": ["Our DFT code, r²SCAN single point, 2 runs (10 atoms): 9 s (36 k-points) and 20 s (150 k-points) on 4 vCPUs (AMD EPYC).", "Our DFT code, r²SCAN single point with band energies (10 atoms, 36 k-points, bands at 101 k-points): 8 s on 16 vCPUs (AMD EPYC).", "Our DFT code, r²SCAN single point with band energies, 2 runs (10 atoms, 36 k-points): 10 s (bands at 24 k-points) and 13 s (bands at 10 k-points) on 4 vCPUs (AMD EPYC).", "Our DFT code, HSE06 single point with band energies (10 atoms, 60 k-points, bands at 1 k-point): 2.0 min on 16 vCPUs (AMD EPYC).", "Our DFT code, r²SCAN single point with band energies (10 atoms, 80 k-points, bands at 4 k-points): 11 s on 4 vCPUs (AMD EPYC).", "Our DFT code, r²SCAN DFPT Γ-point phonons, permittivity and Born charges with their ground state (10 atoms, 60 k-points, further k-points of its own for the field's response): 32 s on 16 vCPUs (AMD EPYC).", "pydefect, finite-size charge corrections, 26 runs: 2 to 6 s each on 4 vCPUs (AMD EPYC), summing to 78 s.", "Its runs, timed or not, include those on the perfect crystal, and the semilocal search for the defect's structures."]}}